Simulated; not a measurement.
{"formula": "La3Cu4Sn2Ge2", "space_group": "Immm", "property": "electric field gradients and quadrupole couplings", "method": {"name": "r²SCAN", "program": "dft", "known_error": "In our tests on 74 crystals, 83 quadrupole couplings of various elements lay typically 10% from the measured ones, and within 25% four times in five, though small ones can be far off."}, "notes": ["The gradients are for atoms at rest. Vzz is the tensor's principal value of largest size. A coupling is the size of eQVzz/h, for the isotope's tabulated quadrupole moment Q (Stone, IAEA, INDC(NDS)-0833, 2021). A site's number counts its element's sites in the structure's order.", "Spin–orbit coupling is left out, which can move the gradients at and beside Sn. In our tests it moved some heavy elements' by next to nothing, and Bi's in Bi₂Se₃ by over half."], "caution": "Some of these results are doubtful; see the notes after them.", "values": {"sites": {"La1": {"Vzz_1e21_V_per_m2": 3.79, "asymmetry": 0.42, "isotope": "139La", "quadrupole_coupling_size_MHz": 18.9, "highest_NQR_line_MHz": 3.97}, "La2": {"Vzz_1e21_V_per_m2": -4.99, "asymmetry": 0.68, "isotope": "139La", "quadrupole_coupling_size_MHz": 24.8, "highest_NQR_line_MHz": 5.06}, "Cu": {"Vzz_1e21_V_per_m2": -2.08, "asymmetry": 0.49, "Vzz_axis": "at 35° to its shortest bond (to Cu)", "isotope": "63Cu", "quadrupole_coupling_size_MHz": 11.1, "highest_NQR_line_MHz": 5.74}, "Sn": {"Vzz_1e21_V_per_m2": -10.7, "asymmetry": 0.9}, "Ge": {"Vzz_1e21_V_per_m2": 7.24, "asymmetry": 0.8, "isotope": "73Ge", "quadrupole_coupling_size_MHz": 34.3, "highest_NQR_line_MHz": 5.41}}}, "structure": {"cell": {"a": 4.551, "b": 6.839, "c": 14.97}, "sites": [["La", "2a", 0, 0, 0], ["La", "4j", 0.5, 0, 0.3694], ["Cu", "8l", 0, 0.3182, 0.344], ["Sn", "4i", 0, 0, 0.2172], ["Ge", "4h", 0, 0.185, 0.5]], "relaxed_in": "r²SCAN", "starting_structure": "a calculated one from the Open Quantum Materials Database"}, "ground_state": {"method": "r²SCAN", "program": "dft", "energy_above_hull_meV_per_atom": 0, "magnetic_order": "none"}, "notes_on_the_results": {"notes": ["By Löwdin's projections, Cu's d orbitals hold 9.74 electrons, and dxy + dx²−y² − (dxz + dyz)/2 − dz² is +0.01, with z along the axis of Vzz. These counts move charge from anions to cations, so they compare only between sites with like neighbours, and to about 0.03 electron. A positive imbalance makes Vzz more positive, but uneven p orbitals, which aren't counted, often outweigh it.", "At La1, La2, Sn and Ge, a coarser mesh of k-points may change the gradient by up to a quarter, or by 0.04 × 10²¹ V/m² where it is small.", "Where the asymmetry is near 1, Vzz's sign and axis say little."]}, "run_times": {"this_property": ["r²SCAN single point with electric field gradients, 2 runs (11 atoms): 17 s (432 k-points) and 19 s (960 k-points) on 16 vCPUs (AMD EPYC).", "r²SCAN single point (11 atoms, 432 k-points): 17 s on 16 vCPUs (AMD EPYC).", "Together these used 14 vCPU-minutes."]}}